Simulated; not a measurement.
{"formula": "Ba2Au4In2Al", "space_group": "I4/mmm", "property": "relaxed structure and formation energy", "method": {"name": "r²SCAN", "program": "dft", "known_error": "On alloys and other crystals with few anions or none in our tests, it missed measured formation enthalpies by 0.05 eV per atom and volumes by 1.5% on average. Its competing phases and elements may have used any of our builds. Put on one zero, their energies agreed within 0.13 meV per atom in nine of ten, but about one magnetic run in fifty ended in another state."}, "notes": ["A learned potential took the relaxation's first steps, and DFT finished it. No distortion of lower symmetry was looked for, except any that an order of spins or orbitals brings, so the crystal may be unstable against one.", "The values with spin–orbit coupling rest on a further run, with no atom moved. All the others leave it out.", "The hull is built from a list of measured and predicted phases of these elements, in the same method. Most of those were relaxed by a learned potential and then loosely by DFT, which in a few left the potential's cell as it was.", "In our tests the cohesive energies of 22 transition metals missed by 0.4 eV per atom on average, and a compound carries its elements' errors in proportion.", "The states at the Fermi level are averaged over about 0.1 eV.", "The formation energy is relative to bcc Ba, fcc Au, tetragonal In and fcc Al.", "Our list of phases has no other structure of this formula, so none was compared."], "structure": {"cell": {"a": 7.185, "c": 9.06}, "sites": [["Ba", "4d", 0, 0.5, 0.25], ["Au", "8h", 0.2536, 0.2536, 0], ["In", "4e", 0, 0, 0.3309], ["Al", "2a", 0, 0, 0]], "relaxed_in": "r²SCAN", "before_relaxation": {"source": "a calculated one from the Alexandria database", "space_group": "I4/mmm", "cell": {"a": 7.254, "c": 9.144}, "sites": [["Ba", "4d", 0, 0.5, 0.25], ["Au", "8h", 0.2527, 0.2527, 0], ["In", "4e", 0, 0, 0.3288], ["Al", "2a", 0, 0, 0]]}}, "values": {"formation_energy_eV_per_atom": -0.579, "energy_above_hull_meV_per_atom": 125, "cohesive_energy_eV_per_atom": 3.49, "band_gap_eV": 0.0, "states_at_fermi_level_per_eV_per_atom": 0.42, "unenhanced_sommerfeld_coefficient_mJ_per_K2_per_mol_of_atoms": 0.99, "density_g_per_cm3": 9.37, "volume_Å3_per_atom": 25.98, "magnetic_order": "none", "formation_energy_with_spin_orbit_eV_per_atom": -0.571, "band_gap_with_spin_orbit_eV": 0.0, "states_at_fermi_level_with_spin_orbit_per_eV_per_atom": 0.42, "dimensions_of_bonding": 3, "is_polar": false, "nearest_neighbours_Å": {"Au–Al": 2.58, "Au–In": 2.94, "Ba–Au": 3.4}, "neighbours": {"Ba": "8 Au at 3.40 Å and 4 In at 3.67 Å [distorted cuboctahedron]", "Au": "1 Al at 2.58 Å, 2 In at 2.94 Å and 4 Ba at 3.40 Å", "In": "4 Au at 2.94 Å, 1 Al at 3.00 Å, 1 In at 3.06 Å and 4 Ba at 3.67 Å", "Al": "4 Au at 2.58 Å and 2 In at 3.00 Å"}, "shortest_distances_of_other_pairs_Å": {"Au–Au": 3.54}, "lowest_mixture_of_other_formulas": [{"formula": "BaAu3Al2", "space_group": "Pnma", "share_of_atoms": 0.333, "formation_energy_eV_per_atom": -0.714, "structure_is_by_analogy": true}, {"formula": "BaAuIn3", "space_group": "I4mm", "share_of_atoms": 0.278, "formation_energy_eV_per_atom": -0.616, "structure_is_by_analogy": true}, {"formula": "BaAu2", "space_group": "P6/mmm", "share_of_atoms": 0.25, "formation_energy_eV_per_atom": -0.816, "structure_is_from": "the Materials Project"}, {"formula": "BaAu2In2", "space_group": "Pnma", "share_of_atoms": 0.139, "formation_energy_eV_per_atom": -0.658, "structure_is_from": "the Materials Project"}], "energy_above_that_mixture_meV_per_atom": 125}, "notes_on_the_results": {"notes": ["No lower state came from starting with parallel spins."]}, "run_times": {"relaxation_and_ground_state": ["The learned potential PET-MAD, first guess at the structure, which DFT may not use (9 atoms): 9 s on 4 vCPUs (AMD EPYC).", "r²SCAN single point, 5 runs (9 atoms): from 11 s (5×5×5 k-mesh, light settings) to 27 s (384 k-points) on 4 vCPUs (Intel Xeon), summing to 92 s.", "r²SCAN relaxation (9 atoms, 192 k-points, 4 steps): 5 s on 16 vCPUs (AMD EPYC).", "r²SCAN single point with band energies (9 atoms, 192 k-points, bands at 106 k-points): 14 s on 16 vCPUs (Intel Xeon).", "r²SCAN single point with density of states (9 atoms, 5×5×5 k-mesh, 10×10×10 k-mesh for the density of states): 35 s on 4 vCPUs (Intel Xeon).", "r²SCAN+SOC single point with density of states (9 atoms, 5×5×5 k-mesh, 10×10×10 k-mesh for the density of states): 29 s on 16 vCPUs (Intel Xeon).", "Together these used 22 vCPU-minutes."]}}